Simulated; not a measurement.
{"formula": "KVF3", "space_group": "Pm-3m", "property": "magnetic ground state among collinear orders", "method": {"name": "r²SCAN+U (U = 1 eV on V)", "program": "dft", "known_error": "On oxides and halides with a U in our tests, it told rightly whether a magnet has a net moment or is an antiferromagnet in 158 of 184, missed measured ordered moments by 0.3 μB on average, and gave an order to 10 of 11 that really have none. Its competing phases and elements may have used one too. Put on one zero, their energies agreed within 0.13 meV per atom in nine of ten, but about one magnetic run in fifty ended in another state."}, "notes": ["The moments are spins alone, and a site's is that within a sphere whose radius is about 0.4 of its atom's shortest bond.", "In our tests on five chlorides and bromides, the gap in r²SCAN with a U was up to 1.5 eV too narrow. We have tested no fluoride, whose gap may be several eV too narrow."], "caution": "Some of these results are doubtful; see the notes after them.", "structure": {"cell": {"a": 4.138}, "sites": [["K", "1a", 0, 0, 0], ["V", "1b", 0.5, 0.5, 0.5], ["F", "3c", 0, 0.5, 0.5]], "relaxed_in": "r²SCAN+U (U = 1 eV on V)", "starting_structure": "a measured one from the Crystallography Open Database"}, "values": {"magnetic_order": "antiferromagnetic", "kind_of_order_is_decided_in_this_method": true, "net_moment_μB_per_formula_unit": 0.0, "site_moments_μB": {"V": [2.26, -2.26]}, "list_of_orders": [{"order": "the ground state's order (spins opposed in all of the V–V pairs at 4.14 Å)", "energy_meV_per_magnetic_atom": -36}, {"order": "spins opposed in 2/3 of the V–V pairs at 4.14 Å", "energy_meV_per_magnetic_atom": -24}, {"order": "spins opposed in 1/3 of the V–V pairs at 4.14 Å", "energy_meV_per_magnetic_atom": -12.2}, {"order": "parallel spins", "energy_meV_per_magnetic_atom": 0}]}, "ground_state": {"method": "r²SCAN+U", "program": "dft", "energy_above_hull_meV_per_atom": 0}, "notes_on_the_results": {"notes": ["By their coarse meshes of k-points, the list's energies can be several meV off.", "Spins are opposed in all of the V–V pairs at 4.14 Å and in none at 5.85 Å. The spins form alternating (111) layers, 2.4 Å apart. The pairs that F bridges at over 140° are V–F–V at 4.14 Å (180°), all opposed.", "This is the lowest state found from five collinear starts. The list's distances and energies, per V, are from rougher runs with fewer k-points, on the structure relaxed from parallel spins. With the full k-points, and relaxed only where that promised a gain, this state lies 36 meV per V below parallel spins. Relaxing this order promised next to no gain, so its structure is the one to which the parallel start relaxed. The list leaves out the state without moments, which lies at +3221."]}}